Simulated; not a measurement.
{"formula": "Sr8InBi5", "space_group": "I-4", "property": "Bader charges", "method": {"name": "r²SCAN+rVV10, with Bader's analysis of the density", "program": "our DFT code", "known_error": "In our tests on over 100 crystals, our DFT code's and VASP's mean charges of an element differed by 0.01 e in the median, and by about 0.3 e at most, in perchlorates, where our DFT code's match a calculation with all the electrons."}, "notes": ["A Bader charge is not an oxidation state: in a salt it's usually smaller, and in an alloy it also counts how the atoms share the space.", "Our own script averages the atoms' charges, and gives any maximum of the density on a bond between two like atoms of a non-metal or metalloid to those atoms.", "Electrons between the atoms, as in an electride, count as an atom's unless the density has a maximum there.", "The values leave out spin–orbit coupling.", "The remaining notes are on the crystal's structure and ground state.", "r²SCAN+rVV10 can give a metal moments that are too large, or that the real one lacks, and can choose the wrong order."], "structure": {"cell": {"a": 10.161, "c": 10.093}, "sites": [["Sr", "8g", 0.0749, 0.1838, 0.3131], ["Sr", "8g", 0.0739, 0.3327, 0.9499], ["In", "2a", 0, 0, 0], ["Bi", "2c", 0, 0.5, 0.25], ["Bi", "8g", 0.131, 0.2505, 0.6324]], "relaxed_in": "r²SCAN+rVV10", "starting_structure": "a calculated one from the Alexandria database"}, "values": {"mean_charges_e": {"Sr": 1.34, "In": -1.18, "Bi": -1.92}, "mean_basin_volumes_Å3": {"Sr": 22.4, "In": 54.1, "Bi": 57.5}}, "ground_state": {"method": "r²SCAN+rVV10", "program": "our DFT code", "energy_above_hull_meV_per_atom": 70, "magnetic_order": "ferromagnetic"}, "run_times": {"this_property": ["Our DFT code, r²SCAN+rVV10 single point with Bader charges (14 atoms, 256 k-points, spin-polarised): 69 s on 16 vCPUs (AMD EPYC)."]}}